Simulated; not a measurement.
{"formula": "IrPd5", "space_group": "P-6m2", "property": "magnetic ground state among collinear orders", "method": {"name": "r²SCAN", "program": "dft", "known_error": "On metals with no moment on V to Ni or in an f shell in our tests, it told rightly whether a magnet has a net moment or is an antiferromagnet in 4 of 7, gave moments to 7 of 18 that have no magnetic order, and made weak magnets' moments several times too large. Its competing phases and elements may have used any of our builds. Put on one zero, their energies agreed within 0.13 meV per atom in nine of ten, but about one magnetic run in fifty ended in another state."}, "notes": ["The moments are spins alone, and a site's is that within a sphere whose radius is about 0.4 of its atom's shortest bond.", "A label such as Pd1 counts that element's sites, in the structure's order.", "The values with spin–orbit coupling rest on a further run, with no atom moved and the spins started along c. All the others leave it out.", "The magnetic orders were compared without spin–orbit coupling, which is strong on Ir, and can change which is lowest.", "r²SCAN can give a metal moments that are too large, or that the real one lacks, and can choose the wrong order."], "caution": "Some of these results are doubtful; see the notes after them.", "values": {"magnetic_order": "ferromagnetic", "kind_of_order_is_decided_in_this_method": true, "net_moment_μB_per_formula_unit": 2.37, "magnetisation_T": 0.31, "site_moments_μB": {"Ir": 0.66, "Pd1": 0.38, "Pd2": 0.37, "Pd3": 0.33}, "spin_polarisation_at_fermi_level_percent": -49, "with_spin_orbit": {"sizes_of_spin_moments_μB": {"Ir": 0.37, "Pd": {"from": 0.23, "to": 0.39}}, "net_spin_moment_μB_per_formula_unit": 1.85}, "without_it_on_the_same_k_points": {"sizes_of_spin_moments_μB": {"Ir": 0.52, "Pd": {"from": 0.29, "to": 0.42}}, "net_spin_moment_μB_per_formula_unit": 2.25}, "list_of_orders": [{"order": "parallel spins", "energy_meV_per_magnetic_atom": 0}, {"order": "spins opposed in none of the Ir–Pd2 pairs at 4.55 Å and all of the Pd2–Pd2 pairs at 4.60 Å (0.3 μB on only 4/5 of the Pd)", "energy_meV_per_magnetic_atom": 6.8}, {"order": "spins opposed in all of the Ir–Pd2 pairs at 4.55 Å and none of the Pd2–Pd2 pairs at 4.60 Å (0.3 μB on Ir and 0.2 μB on only 3/5 of the Pd)", "energy_meV_per_magnetic_atom": 15.4}]}, "structure": {"cell": {"a": 2.742, "c": 13.701}, "sites": [["Ir", "1a", 0, 0, 0], ["Pd", "1d", "1/3", "2/3", 0.5], ["Pd", "2g", 0, 0, 0.3322], ["Pd", "2h", "1/3", "2/3", 0.1633]], "relaxed_in": "r²SCAN", "starting_structure": "a calculated one from the Alexandria database"}, "ground_state": {"method": "r²SCAN", "program": "dft", "energy_above_hull_meV_per_atom": 83}, "notes_on_the_results": {"notes": ["By their coarse meshes of k-points, the list's energies can be several meV off.", "The polarisation is averaged over about 0.1 eV, and is negative since it favours the minority spin.", "This is the lowest state found from 18 collinear starts. The list's distances and energies, per magnetic atom, are from rougher runs with fewer k-points, on the structure relaxed from parallel spins. With the full k-points, and relaxed only where that promised a gain, the best other state lies 6.6 meV per magnetic atom higher. The list leaves out the state without moments, which lies at +16.8. The atoms that count as magnetic here are all of the Ir and 3/5 of the Pd."]}}